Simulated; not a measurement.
{"title": "SiH₃* → SiH₂* + H*, at the two atoms of one dimer (Ge–SiH₃ and Ge–H) on Si(001)-2×1, with its top layer of Ge", "sort": "decomposition of an adsorbed fragment", "process": "epitaxy on Si from the vapour, or its doping, pretreatment or contamination", "equation": "SiH₃* → SiH₂* + H*", "surface": "Si(001)-2×1, with its top layer of Ge: rows of dimers, eight to a cell. It is clean but for the reacting site. The site is the two atoms of one dimer (Ge and Ge), of which the first bears SiH₃ and the second H. In the equation, * marks a group on the surface.", "series": [{"series": "decomposition of an adsorbed fragment, as the top layers change (reaction: SiH₃* → SiH₂* + H*; crystal: Si; face: (001)-2×1; cover of the other sites: none; site: the two atoms of one dimer; other atom's group: H)", "what_changes": "the top layers", "here": "with its top layer of Ge, at the two atoms of one dimer (Ge–SiH₃ and Ge–H)"}, {"series": "decomposition of an adsorbed fragment, as the reaction changes (crystal: Si; face: (001)-2×1; cover of the other sites: none; site: the two atoms of one dimer; other atom's group: H; top layers: with its top layer of Ge)", "what_changes": "the reaction", "here": "SiH₃* → SiH₂* + H*, at the two atoms of one dimer (Ge–SiH₃ and Ge–H)"}], "method": {"slab": "The slab has 7 atomic layers, and was built at the bulk's r²SCAN+rVV10 lattice constants. Its lowest two layers are held, as is the underside's ending of H. The top's reconstruction and cover were chosen, and weren't tested against others. For this record DFT relaxed all but the 64 held atoms of the slab's 149 (Ge₁₆Si₉₇H₃₆), in a periodic cell of 15.37 by 15.37 Å at 90° (2.36 nm²) that is 25 Å high.", "dft": "Plane-wave PAW DFT in our DFT code, with a cutoff of 510 eV (around which the plane waves fade out), the single k-point (0.25, 0.25), Gaussian smearing of 0.02 eV and a dipole correction. Structures were converged on r²SCAN+rVV10's own forces, to 0.03 eV/Å unless a doubt says otherwise, by our optimiser, in which a learned potential only chooses the next point. Each energy is then a single point with a search for lower electronic states, magnetic ones included. The values in HSE06-D3(BJ), rev-vdW-DF2 and RPBE are such single points on r²SCAN+rVV10's structures, and not those methods' own minima or saddles. RPBE has no dispersion term, so can put a state that dispersion binds, as it does a large adsorbed molecule, far too high.", "search": "Paths were searched with the potential PET-MAD (PET-MAD-S 1.6, learned from r²SCAN without spin), with D3(BJ) added. From 13 choices of reacting atoms it relaxed 112 poses with the bonds half made, tried to climb from 19 of them to saddles, and drove the bonds from 10 other starts, and found 12 paths, repeats included. The choices were of these sorts: the group's H moves to a surface Ge atom that is two bonds from its site, and its Si atom bonds to a surface Ge atom that is bonded to its site; the group's H moves to a surface Ge atom that is two bonds from its site, and its Si atom bonds to a surface Ge atom that is two bonds from its site; the group's H moves to a surface Ge atom that is two bonds from its site, and its Si atom bonds to a surface Ge atom that is three or more bonds from its site; the group's H moves to a surface Ge atom that is three or more bonds from its site, and its Si atom bonds to a surface Ge atom that is bonded to its site; the group's H moves to a surface Ge atom that is three or more bonds from its site, and its Si atom bonds to a surface Ge atom that is two bonds from its site; the group's H moves to a surface Ge atom that is three or more bonds from its site, and its Si atom bonds to a surface Ge atom that is three or more bonds from its site. 4 of the lowest paths were then tried in DFT. The record gives one that runs downhill from the gas if there is one, and otherwise the lowest, preferring those without side reactions. Each saddle has a negative curvature in DFT, and was followed down on both sides. A lower path, or another reaction altogether, may exist.", "zero_point_terms": "They are harmonic, from the vibrations of 13 atoms at and around the reacting bonds, with all the others held. Each is for r²SCAN+rVV10's own states, and needn't suit a method whose value is between others.", "warnings": "The optimiser's points go through the program's interface for dynamics, which can warn of a trajectory's energy whenever the search jumps to an unrelated structure. A real change of electronic state at a given structure shows against its single point, and is then listed as a doubt."}, "known_errors": ["This sort of step missed our check against measurements. Against a barrier that we estimated from the measured lifetime of SiH₃ on Si(001) and an assumed prefactor, with zero-point terms added and the lowest of our mechanisms, r²SCAN+rVV10 was 0.34 eV too low (36% of its size). On the same structures the error was 0.34 eV (37%) in HSE06-D3(BJ), 0.53 eV (56%) in rev-vdW-DF2, 0.40 eV (43%) in RPBE.", "In 94 random steps of this kind, a second search with two to four times the tries found a path more than 0.1 eV lower, or one with no barrier, in 6, where barriers averaged 1.0 eV. Six slower ones hadn't ended, and neither search can find a mechanism that wasn't among its routes.", "On our structures, mostly of non-metals, VASP's single points repeated 133 of r²SCAN+rVV10's barriers to 0.008 eV on average (1% of their mean size), and 159 reaction energies to 0.012 eV (1%). A finer k-mesh moved such values by under 0.01 eV on average (under 1%), and by 0.17 eV at most.", "Energies are electronic ones, extrapolated to no smearing, with no zero-point, thermal or entropy terms and no spin–orbit coupling. They hold for this slab and coverage, and the slab's size wasn't varied for this case."], "doubts": ["Some of these results are doubtful; see the notes after them."], "reacting_bonds": {"site_and_mechanism": "the group's H moves to a surface Ge atom that is three or more bonds from its site, and its Si atom bonds to a surface Ge atom that is two bonds from its site", "bonds_to_form": ["H147–Ge10", "Si146–Ge15"], "bonds_to_break": ["Si146–H147"]}, "outcome": "One saddle was found on the path.", "values": [{"quantity": "barrier"}, {"quantity": "reverse barrier"}, {"quantity": "reaction energy", "definition": "The energy of the path's end less that of the surface before the step. It's negative where the step releases energy. The product is the minimum in which this path ends, relaxed again from a start with unpaired spins, and may not be the lowest.", "eV": {"r²SCAN+rVV10": 0.08, "HSE06-D3(BJ)": 0.18, "rev-vdW-DF2": 0.46, "RPBE": 0.58}, "agreement": "The slab's 3 methods with dispersion agree on the sign, and span 0.38 eV. RPBE, without dispersion, has the same sign as r²SCAN+rVV10.", "zero_point_term_to_add_eV": {"r²SCAN+rVV10": 0.0}}, {"quantity": "reaction energy to the lowest product found", "definition": "The same equation's energy, to the lowest product of a separate search over sites and conformers, which was built by rule and relaxed by DFT. No path to that product was calculated. This case's series take this value. Its route or site, before it relaxed: the group's Si atom bridges to a Ge atom of the next dimer along the row, and what it loses takes that dimer's other atom. In it Ge15 is bonded to Si27, Si146, Si31 and Ge16; Ge16 is bonded to H147, Si28, Si32 and Ge15; Si146 is bonded to H149, H148, Ge11 and Ge15; H147 is bonded to Ge16.", "eV": {"r²SCAN+rVV10": -0.33, "HSE06-D3(BJ)": -0.3, "rev-vdW-DF2": -0.13, "RPBE": -0.03}, "agreement": "The slab's 3 methods with dispersion agree on the sign, and span 0.20 eV, or 61% of r²SCAN+rVV10's value."}], "states": {"about": "All of these are r²SCAN+rVV10's, unless a key names another method. An atom's number is its place in the cell, and a bonded neighbour is any atom within about 1.3 times the sum of the covalent radii, which at a saddle can be a mere contact. Energies count from the surface before the step, with any arriving gas far away. An imaginary wavenumber is from DFT's curvature along a direction that the optimiser's model gave, so its size is a lower limit. Stiff vibrations are the harmonic ones above 1300 cm⁻¹, of the atoms around the reacting bonds alone. Bader's charges are left out where their basins were doubtful, and on a slab with covalent bonds between like atoms, where their signs can mislead. Löwdin's are on another scale, and are too positive by the electrons that their orbitals miss, as their mean shows. Atoms' moments are Hirshfeld's. A slab's gap and edges are those of the whole thin slab at its k-points, surface states and underside included, so they aren't the material's own. Those points omit Γ, so they can overstate even the slab's gap, and serve only to compare states. The dipole is the whole cell's, and is positive where its positive end is on top.", "in_order": [{"state": "the surface before the step", "is": "a minimum", "energy_eV": 0.0, "lengths_Å": {"H147–Ge10": 3.65, "Si146–Ge15": 4.82, "Si146–H147": 1.49}, "stiff_vibrations_per_cm": [2183, 2211, 2220], "bonded_neighbours_Å": {"Ge10": "Si22 2.37, Si26 2.37, Ge9 2.51", "Ge15": "Si31 2.36, Si27 2.37, Ge16 2.50", "Si146": "H148 1.48, H149 1.48, H147 1.49, Ge11 2.37", "H147": "Si146 1.49"}, "loewdin_charges_e": {"Ge10": 0.18, "Ge15": 0.18, "Si146": 0.45, "H147": -0.08, "mean of all atoms": 0.04}, "gap_eV": {"r²SCAN+rVV10": 0.91, "HSE06-D3(BJ)": 1.32}, "band_edges_from_the_vacuum_eV": {"r²SCAN+rVV10": {"highest_filled": -5.3, "lowest_empty": -4.4}, "HSE06-D3(BJ)": {"highest_filled": -5.47, "lowest_empty": -4.15}}, "dipole_e_Å": -0.01}, {"state": "the path's start", "is": "a minimum", "energy_eV": 0.16, "lengths_Å": {"H147–Ge10": 3.76, "Si146–Ge15": 4.45, "Si146–H147": 1.49}}, {"state": "the saddle", "is": "a saddle", "energy_eV": 1.47, "lengths_Å": {"H147–Ge10": 1.69, "Si146–Ge15": 3.08, "Si146–H147": 2.16}, "angles_deg": {"Si146–H147–Ge10": 138, "H147–Si146–Ge15": 143}, "imaginary_wavenumber_per_cm": 408, "stiff_vibrations_per_cm": [2173, 2217], "bonded_neighbours_Å": {"Ge10": "H147 1.69, Si26 2.37, Si22 2.38, Ge9 2.71", "Ge15": "Si27 2.44, Si31 2.49, Ge16 2.50", "Si146": "H149 1.48, H148 1.49, Ge11 2.42", "H147": "Ge10 1.69"}, "loewdin_charges_e": {"Ge10": 0.07, "Ge15": -0.16, "Si146": 0.5, "H147": -0.09, "mean of all atoms": 0.04}, "gap_eV": {"r²SCAN+rVV10": 0.74, "HSE06-D3(BJ)": 1.1}, "dipole_e_Å": 0.08}, {"state": "the path's end", "is": "a minimum", "energy_eV": 0.08, "lengths_Å": {"H147–Ge10": 1.54, "Si146–Ge15": 2.45, "Si146–H147": 4.23}, "stiff_vibrations_per_cm": [2055, 2156, 2181], "bonded_neighbours_Å": {"Ge10": "H147 1.54, Si22 2.39, Si26 2.39, Ge9 2.51", "Ge15": "Si27 2.39, Si146 2.45, Si31 2.45, Ge16 2.51", "Si146": "H148 1.49, H149 1.49, Ge11 2.44, Ge15 2.45", "H147": "Ge10 1.54"}, "loewdin_charges_e": {"Ge10": 0.06, "Ge15": -0.08, "Si146": 0.4, "H147": -0.01, "mean of all atoms": 0.04}, "moments_muB": {"cell": 0.0, "Ge16": -0.53, "Ge9": 0.52}, "gap_eV": {"r²SCAN+rVV10": 0.74, "HSE06-D3(BJ)": 1.08}, "dipole_e_Å": 0.04}]}, "structures": {"about": "Positions in Å of the reacting groups and the atoms that hold them, with the vacuum along +z. The slab is periodic in its plane, so two bonded atoms may be printed a cell apart. The minima and saddles are r²SCAN+rVV10's.", "the path's start": "Ge9 0.53 7.68 15.41; Ge10 2.92 7.69 14.61; Ge11 8.34 7.71 15.03; Ge15 8.07 11.55 15.37; Ge16 10.43 11.53 14.64; Si22 3.77 5.64 13.80; Si26 3.78 9.74 13.79; Si27 7.79 9.69 13.79; Si31 7.78 13.45 13.83; Si146 7.32 7.55 17.16; H147 5.84 7.63 16.98; H148 7.65 6.24 17.77; H149 7.76 8.64 18.07", "the saddle": "Ge9 0.76 7.70 15.53; Ge10 3.40 7.72 14.95; Ge11 8.18 7.80 14.90; Ge15 8.05 11.37 15.26; Ge16 10.47 11.50 14.65; Si22 3.78 5.68 13.78; Si26 3.79 9.72 13.72; Si27 7.81 9.70 13.51; Si31 7.72 13.42 13.88; Si146 6.53 8.90 16.27; H147 4.67 7.83 16.07; H148 6.40 8.95 17.75; H149 5.65 9.88 15.59", "the path's end": "Ge9 0.79 7.69 15.02; Ge10 3.30 7.69 14.99; Ge11 8.39 7.90 15.04; Ge15 8.28 11.37 15.03; Ge16 10.79 11.47 15.01; Si22 3.74 5.67 13.80; Si26 3.79 9.70 13.80; Si27 7.85 9.61 13.46; Si31 7.75 13.48 13.91; Si146 7.54 9.61 16.56; H147 3.78 7.68 16.45; H148 7.94 9.62 17.99; H149 6.05 9.57 16.48"}, "notes_on_the_results": {"doubts": ["A further relaxation, which began with an unpaired electron on each lone dangling bond, lowered the path's end by 0.19 eV in r²SCAN+rVV10, and the values use that form. The way to it wasn't calculated, and any other state with two such bonds may be too high by about as much."]}, "run_times": ["relaxations with the learned potential PET-MAD and D3(BJ) (149 atoms): 44 s on 8 vCPUs (AMD EPYC).", "r²SCAN+rVV10 relaxation in our DFT code, with the learned potential PET-MAD choosing the steps, 13 runs (149 to 151 atoms): 53 to 505 s each on 16 vCPUs (AMD EPYC, Intel Xeon).", "r²SCAN+rVV10 single point in our DFT code, with a search for lower electronic states, 16 runs (149 atoms): 95 to 479 s each on 16 vCPUs (AMD EPYC, Intel Xeon).", "search for the step's paths with the learned potential PET-MAD and D3(BJ) (149 atoms): 4,142 s on 16 vCPUs (AMD EPYC).", "r²SCAN+rVV10 search for saddles and their ends in our DFT code, with the learned potential PET-MAD choosing the steps, 2 runs (149 atoms): 1,393 to 1,739 s each on 16 vCPUs (AMD EPYC).", "rev-vdW-DF2 single point in our DFT code, with a search for lower electronic states, 2 runs (149 atoms): 72 to 80 s each on 16 vCPUs (AMD EPYC).", "RPBE single point in our DFT code, with a search for lower electronic states, 2 runs (149 atoms): 55 to 57 s each on 16 vCPUs (AMD EPYC).", "HSE06-D3(BJ) single point in our DFT code, with a search for lower electronic states (149 atoms): 25 s on one H200.", "rev-vdW-DF2 single points on 2 structures in our DFT code, with a search for lower electronic states, 2 runs (149 atoms): 346 to 466 s each on 16 vCPUs (AMD EPYC, Intel Xeon).", "RPBE single points on 2 structures in our DFT code, with a search for lower electronic states, 2 runs (149 atoms): 212 to 265 s each on 16 vCPUs (AMD EPYC).", "HSE06-D3(BJ) single points on 2 structures in our DFT code, with a search for lower electronic states (149 atoms): 1,876 s on 16 vCPUs (AMD EPYC).", "r²SCAN+rVV10 force constants by finite differences in our DFT code, 5 runs (149 atoms): 1,172 to 5,890 s each on 16 vCPUs (AMD EPYC, Intel Xeon).", "HSE06-D3(BJ) single points on 2 structures in our DFT code, with a search for lower electronic states (149 atoms): 48 s on one H100.", "search for the lowest product with the learned potential PET-MAD and D3(BJ) (149 atoms): 434 s on 16 vCPUs (AMD EPYC).", "HSE06-D3(BJ) single point in our DFT code, with a search for lower electronic states (149 atoms): 2,226 s on 16 vCPUs (Intel Xeon)."]}